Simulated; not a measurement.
{"formula": "C6H6N4O3Pb", "space_group": "P2_1/c", "property": "orbital make-up of the electronic states", "method": {"name": "r²SCAN+rVV10, with Löwdin's projections of the states", "program": "our DFT code", "known_error": "In our tests on 61 crystals, our DFT code and VASP agreed within 0.05 eV on a centre and 1 point on a share nine times in ten, but another choice of orbitals often changes a share by 10 to 60% of itself, and typically moves a centre by 0.1 eV, or by 0.3 for an early metal's d and 0.7 for a metal's p."}, "notes": ["Our DFT code projects the states on free atoms' orbitals, made orthogonal by Löwdin's method, and our own script averages over energy, so counts and shares are approximate.", "A shell's centre is the mean energy of the middle 80% of its filled states, over all its element's atoms, and its marks are the means around their 10% and 90% points. Its count includes its share of the bonds, so a formally empty shell has one too.", "Energies are from the valence-band top, and states are counted down to −12 eV, or −17 for Pb 6s. A shell may have gaps between its marks, so its centre is a mean and needn't be a level. Weight in a distant band can pull a mark far out, and the centre too.", "The shares of the highest filled and the lowest empty state are means over any states that are degenerate with them. Those within 0.3 eV can differ, since a flatter band nearby can outweigh that state.", "The rest of the states lies in shells that aren't named, such as most elements' outer s, or in no orbital, as between the atoms.", "These states are calculated without spin–orbit coupling, which would split Pb 6p.", "The remaining notes are on the crystal's structure and ground state.", "r²SCAN makes azides too stable beside N₂. So an azide can seem stable though the real one would release energy by giving off N₂.", "The gap in r²SCAN+rVV10 is typically 20 to 30% too narrow, by our tests."], "caution": "Some of these results are doubtful; see the notes after them.", "values": {"filled_shells": {"Pb 6s": {"electrons_per_atom": 1.9, "centre_eV": -5.95, "lower_mark_eV": -8.6, "upper_mark_eV": -1.2}, "Pb 6p": {"electrons_per_atom": 0.9, "centre_eV": -4.39, "lower_mark_eV": -7.7, "upper_mark_eV": -1.3}, "C 2p": {"electrons_per_atom": 2.6, "centre_eV": -5.56, "lower_mark_eV": -10.1, "upper_mark_eV": -1.8}, "O 2p": {"electrons_per_atom": 4.8, "centre_eV": -4.1, "lower_mark_eV": -8.1, "upper_mark_eV": -1.5}, "N 2p": {"electrons_per_atom": 3.3, "centre_eV": -4.54, "lower_mark_eV": -8.1, "upper_mark_eV": -0.6}, "H 1s": {"electrons_per_atom": 0.6, "centre_eV": -6.69, "lower_mark_eV": -10.1, "upper_mark_eV": -3.6}}, "shares_within_0.3_eV_of_the_valence_band_top_percent": {"N 2p": 71, "Pb 6s": 15, "O 2p": 9, "C 2p": 2, "Pb 6p": 1, "the rest": 2}, "shares_within_0.3_eV_of_the_conduction_band_bottom_percent": {"C 2p": 60, "N 2p": 20, "O 2p": 13, "Pb 6p": 3, "the rest": 4}, "shares_of_the_highest_filled_state_percent": {"N 2p": 67, "Pb 6s": 19, "O 2p": 10, "C 2p": 2, "Pb 6p": 1, "the rest": 2}, "shares_of_the_lowest_empty_state_percent": {"C 2p": 59, "N 2p": 21, "O 2p": 13, "Pb 6p": 3, "the rest": 4}}, "structure": {"cell": {"a": 10.649, "b": 12.769, "c": 6.199, "beta": 105.76}, "sites": [["Pb", "4e", 0.045, 0.1213, 0.259], ["C", "4e", 0.2725, 0.2247, 0.7441], ["C", "4e", 0.3666, 0.6702, 0.5509], ["C", "4e", 0.4013, 0.1688, 0.796], ["C", "4e", 0.4117, 0.0664, 0.7264], ["C", "4e", 0.465, 0.522, 0.7306], ["C", "4e", 0.4853, 0.7213, 0.5913], ["O", "4e", 0.1265, 0.0183, 0.9578], ["O", "4e", 0.168, 0.1718, 0.6827], ["O", "4e", 0.2756, 0.1774, 0.2646], ["N", "4e", 0.0852, 0.6985, 0.659], ["N", "4e", 0.1019, 0.6342, 0.7996], ["N", "4e", 0.1182, 0.5698, 0.94], ["N", "4e", 0.3563, 0.5726, 0.6222], ["H", "4e", 0.1446, 0.0709, 0.8535], ["H", "4e", 0.2149, 0.5145, 0.5308], ["H", "4e", 0.2764, 0.7081, 0.4609], ["H", "4e", 0.3258, 0.0227, 0.6377], ["H", "4e", 0.4503, 0.0574, 0.2806], ["H", "4e", 0.4899, 0.6986, 0.0378]], "relaxed_in": "r²SCAN+rVV10", "starting_structure": "a measured one from the Crystallography Open Database"}, "ground_state": {"method": "r²SCAN+rVV10", "program": "our DFT code", "energy_above_hull_meV_per_atom": 230, "magnetic_order": "none"}, "notes_on_the_results": {"notes": ["What a shell has below the lowest energy that is counted, as in the 2s bands of N, O and F, is left out, so its count can be short. That limit may run through a band here, so the marks and centres of C 2p and H 1s may depend on it.", "The remaining notes are on the crystal's structure and ground state.", "Its volume ends 5% smaller than in the measured structure from which it began. The calculation leaves out thermal and zero-point expansion."]}, "run_times": {"this_property": ["Our DFT code, r²SCAN+rVV10 single point with density of states (80 atoms, 45 k-points, 300-point k-mesh for the density of states): 4.0 min on 16 vCPUs (AMD EPYC)."]}}